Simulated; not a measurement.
{"formula": "Rb2YPuS4", "space_group": "P2/m", "property": "orbital make-up of the electronic states", "method": {"name": "r²SCAN+rVV10, with Löwdin's projections of the states", "program": "our DFT code", "known_error": "In our tests on 61 crystals, our DFT code and VASP agreed within 0.05 eV on a centre and 1 point on a share nine times in ten, but another choice of orbitals often changes a share by 10 to 60% of itself, and typically moves a centre by 0.1 eV, or by 0.3 for an early metal's d and 0.7 for a metal's p."}, "notes": ["Our DFT code projects the states on free atoms' orbitals, made orthogonal by Löwdin's method, and our own script averages over energy, so counts and shares are approximate.", "A shell's centre is the mean energy of the middle 80% of its filled states, over all its element's atoms, and its marks are the means around their 10% and 90% points. Its count includes its share of the bonds, so a formally empty shell has one too.", "Energies are from the valence-band top, and states are counted down to −12 eV, or −17 for Rb 4p, Y 4d, Pu 6d and S 3p. A shell may have gaps between its marks, so its centre is a mean and needn't be a level. Weight in a distant band can pull a mark far out, and the centre too.", "In reality the 5f states of Pu are much changed by spin–orbit coupling and by correlation, which are left out, so their figures are only a rough guide.", "The shares of the highest filled and the lowest empty state are means over any states that are degenerate with them. Those within 0.3 eV can differ, since a flatter band nearby can outweigh that state.", "The rest of the states lies in shells that aren't named, such as most elements' outer s, or in no orbital, as between the atoms. Most metals' empty p shells aren't projected on, so their neighbours' counts and shares take in part of that weight.", "The d shells of Y and Pu are wide enough to take in part of the neighbours' states, so their weight in the filled states can be too high.", "These states are calculated without spin–orbit coupling, which would split Rb 4p.", "The remaining notes are on the crystal's structure and ground state.", "A partly filled 5f shell has several states in r²SCAN, and a calculation can end in one that is up to 0.1 eV per atom above the lowest, with another gap and another ranking of the magnetic orders.", "r²SCAN puts the filled 5f levels of plutonium too high and the empty ones too low, so the real gap may be much wider than r²SCAN's.", "r²SCAN+rVV10 can choose the wrong magnetic order, or give one to a crystal that really has none."], "caution": "The crystal's structure or ground state is in some doubt; see the notes after the results.", "values": {"filled_shells": {"Rb 4p": {"electrons_per_atom": 6.0, "centre_eV": -11.57, "lower_mark_eV": -12.2, "upper_mark_eV": -11.3}, "Y 4d": {"electrons_per_atom": 1.7, "centre_eV": null, "lower_mark_eV": null, "upper_mark_eV": -2.4}, "Pu 6d": {"electrons_per_atom": 2.0, "centre_eV": null, "lower_mark_eV": null, "upper_mark_eV": -2.6}, "Pu 5f": {"electrons_per_atom": 5.3, "centre_eV": -0.72, "lower_mark_eV": -2.3, "upper_mark_eV": -0.2}, "S 3p": {"electrons_per_atom": 4.8, "centre_eV": -2.86, "lower_mark_eV": -3.9, "upper_mark_eV": -2.0}}, "shares_within_0.3_eV_of_the_valence_band_top_percent": {"Pu 5f": 92, "S 3p": 6, "Pu 6d": 1, "Y 4d": 1, "the rest": 1}, "shares_within_0.3_eV_of_the_conduction_band_bottom_percent": {"Pu 5f": 89, "S 3p": 4, "Y 4d": 3, "Pu 6d": 1, "the rest": 2}, "shares_of_the_highest_filled_state_percent": {"Pu 5f": 62, "S 3p": 36, "the rest": 1}, "shares_of_the_lowest_empty_state_percent": {"Pu 5f": 97, "S 3p": 1, "the rest": 2}, "other_spins_edge_below_the_valence_band_top_eV": 1.66, "other_spins_edge_above_the_conduction_band_bottom_eV": 0.64, "top_and_bottom_have_opposite_spins": false}, "structure": {"cell": {"a": 7.09, "b": 4.117, "c": 7.95, "beta": 107.33}, "sites": [["Rb", "1a", 0, 0, 0], ["Rb", "1e", 0.5, 0.5, 0], ["Y", "1f", 0, 0.5, 0.5], ["Pu", "1g", 0.5, 0, 0.5], ["S", "2m", 0.227, 0, 0.6943], ["S", "2n", 0.2638, 0.5, 0.3049]], "relaxed_in": "r²SCAN+rVV10", "starting_structure": "a calculated one from the Alexandria database"}, "ground_state": {"method": "r²SCAN+rVV10", "program": "our DFT code", "energy_above_hull_meV_per_atom": 2, "magnetic_order": "ferromagnetic", "kind_of_order_is_decided_in_this_method": false}, "notes_on_the_results": {"notes": ["Part of Y 4d lies far down, among the s bands, which pull its lower mark down to −12.3 eV, and can pull its centre too, which comes out at −4.05 eV, so neither is given as a value.", "Part of Pu 6d lies far down, among the s bands, which pull its lower mark down to −12.8 eV, and can pull its centre too, which comes out at −5.14 eV, so neither is given as a value.", "The highest energy at which Rb 4p holds most of the states is −11.03 eV, and the next band begins 6.45 eV above that.", "The remaining notes are on the crystal's structure and ground state.", "The ground state's moments on plutonium are the spins alone, without the orbital moments that spin–orbit coupling brings. The real moments on plutonium, and their order, may be quite different, or they may vanish.", "The magnetic order is undecided, since the lowest states are too close to rank with confidence.", "The gap depends on the order: in r²SCAN+rVV10 and on the same k-points, another state, with opposed spins and no net moment, has a gap that is 0.30 eV wider."]}, "run_times": {"this_property": ["Our DFT code, r²SCAN+rVV10 single point with density of states (8 atoms, 140 k-points, 896-point k-mesh for the density of states, spin-polarised): 83 s on 16 vCPUs (Intel Xeon)."]}}